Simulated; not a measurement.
{"formula": "Sm3InN", "space_group": "Pm-3m", "property": "plasma frequency and Fermi velocity", "method": {"name": "r²SCAN", "program": "Our DFT code and BoltzTraP2 26.3.1", "known_error": "In our tests on 28 metals, its plasma frequencies missed the measured ones by 13% in the median and were mostly too high, most of all in the magnets Fe and FeSn, at 1.7 and 2.6 times the measured."}, "notes": ["BoltzTraP2 interpolated the bands from 84 irreducible k-points. The sums over the Fermi surface are at 300 K, without spin–orbit coupling. The plasma frequency is Drude's, unscreened. All electrons are taken to have one mean free path λ, which isn't calculated. Correlations that make electrons heavier are left out.", "The remaining notes are on the crystal's structure and ground state.", "Sm is calculated as trivalent, with its 4f electrons held in the core, so their moment and levels are left out. Its PAW file is pslibrary's, regenerated with an added f projector that was set by agreement with VASP."], "values": {"plasma_frequency_eV": 3.23, "rms_fermi_velocity_1e5_m_per_s": 5.18, "resistivity_times_mean_free_path_1e-16_ohm_m2": 24.4}, "structure": {"cell": {"a": 4.936}, "sites": [["Sm", "3c", 0, 0.5, 0.5], ["In", "1a", 0, 0, 0], ["N", "1b", 0.5, 0.5, 0.5]], "relaxed_in": "r²SCAN", "starting_structure": "a measured one from the Crystallography Open Database"}, "ground_state": {"method": "r²SCAN", "program": "our DFT code", "energy_above_hull_meV_per_atom": 0, "magnetic_order_without_4f_moments": "none"}, "notes_on_the_results": {"notes": ["On their own k-mesh, these sums have 0.36 states per eV and atom at the Fermi level."]}, "run_times": {"this_property": ["Our DFT code, r²SCAN single point with band energies, 3 runs (5 atoms, 500 k-points): from 7 s (bands at 84 k-points) to 20 s (bands at 320 k-points) on 4 vCPUs (AMD EPYC), summing to 35 s.", "BoltzTraP2, band interpolation and Boltzmann transport, 2 runs (5 atoms): 4 s (2 bands, 84 irreducible k-points) and 5 s (5 bands, 40 irreducible k-points) on 4 vCPUs (AMD EPYC).", "Together these used 2.9 vCPU-minutes."]}}